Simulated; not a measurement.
{"formula": "LaCo2Si2", "space_group": "I4/mmm", "property": "Raman spectrum", "method": {"name": "harmonic modes at Γ, from force constants by displacements in r²SCAN", "program": "The DFT code, with our own scripts for the modes and their symmetries", "known_error": "In our tests on 8 metals, half of 23 measured Raman lines were met within 2.1%, but three were 13 to 15% off."}, "notes": ["Only a few kinds of bond are examined in naming a mode's motion, so it may also stretch others.", "The lines' areas aren't calculated.", "The magnetic order has less symmetry than the atoms, and the modes are averaged over its domains, so any splitting that it causes is left out.", "Scattering by magnons is left out.", "The k-points can move a metal's low modes far: in our tests a denser mesh raised one by half in one metal, and made a large imaginary one real in another.", "The remaining notes are on the crystal's structure and ground state.", "r²SCAN can give a metal moments that are too large, or that the real one lacks, and can choose the wrong order."], "caution": "Some of these results are doubtful; see the notes after them.", "values": {"lines_allowed_by_symmetry": 4, "strongest_line_cm-1": null, "strongest_line_percent_of_area": null, "strongest_line_efficiency_1e-9_per_cm_per_sr": null, "total_efficiency_1e-9_per_cm_per_sr": null, "lines": [{"frequency_cm-1": 196, "symmetry": "Eg", "kinetic_energy_and_motion": "Co 77%, Si 23%"}, {"frequency_cm-1": 211, "symmetry": "B1g", "kinetic_energy_and_motion": "Co 100%"}, {"frequency_cm-1": 305, "symmetry": "A1g", "kinetic_energy_and_motion": "Si 100%"}, {"frequency_cm-1": 379, "symmetry": "Eg", "kinetic_energy_and_motion": "Si 77%, Co 23%; stretches Co–Si"}], "optical_modes_by_where_symmetry_allows_them": {"Raman": "A1g + B1g + 2Eg", "infrared": "2A2u + 2Eu"}}, "structure": {"cell": {"a": 4.017, "c": 10.055}, "sites": [["La", "2a", 0, 0, 0], ["Co", "4d", 0, 0.5, 0.25], ["Si", "4e", 0, 0, 0.3578]], "relaxed_in": "r²SCAN", "starting_structure": "a calculated one from the Materials Project"}, "ground_state": {"method": "r²SCAN", "program": "dft", "energy_above_hull_meV_per_atom": 0, "magnetic_order": "antiferromagnetic"}, "notes_on_the_results": {"notes": ["In r²SCAN the crystal has no gap, so any laser would be in resonance.", "A separate calculation of its harmonic spectrum, by frozen waves, found no imaginary mode at its own wavevectors.", "The remaining notes are on the crystal's structure and ground state.", "In its magnetic order, a distortion strains the crystal by up to 1.3%, which is averaged out in the structure that is given."]}, "run_times": {"this_property": ["r²SCAN finite-difference Γ-point phonons with their ground state (10 atoms, 560 k-points, spin-polarised): 9.0 min on 16 vCPUs (AMD EPYC)."]}}